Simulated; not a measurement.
{"formula": "Cs3Y(PO4)2", "space_group": "P2_1", "property": "point defect", "of": {"defect": "Zr on Y's site", "site": ["Y", "2a", 0.1587, 0.1453, 0.6628]}, "method": {"name": "DD-RSH-CAM supercell at one k-point, with the atoms held where r²SCAN left them after a search in PBEsol, and corrected for its size", "program": "VASP 6.6.1, with our DFT code for the band gap and the permittivities, and pydefect 0.10.1 for the correction", "known_error": "Seventeen donors' levels were 0.19 eV from measured ones on average, but the six deeper than 0.1 eV were 0.4 off and the worst 1.7."}, "notes": ["VASP then ran DD-RSH-CAM on three of the defect's structures and on the perfect cell, with the atoms held. Those are the states that were stable in r²SCAN or might become so, with any other spin that lay lowest in PBEsol but that neither of the two could hold, and the hybrid hasn't tested any other charge. The valence-band top is the perfect cell's highest level, moved by r²SCAN's step from its k-point to the true top, and the gap of 8.8 eV is DD-RSH-CAM's by our DFT code. DD-RSH-CAM's share of exact exchange falls from 100% at short range to 38% at long range, which is the inverse of the crystal's electronic permittivity, and is half way between at 0.4 Å.", "Where Zr has a partly filled d or f shell, its levels are less sure, since its structures and spins come from semilocal functionals, and a hybrid too can misplace such a shell.", "Each charge's spin was chosen at a k-point that splits degenerate levels, and in PBEsol unless another came close there, so a higher one may be the true one. Only the nearest neighbours are listed, so longer bonds may be left out.", "The remaining notes are on the crystal's structure and ground state.", "The gap in r²SCAN is typically 20 to 30% too narrow, by our tests."], "caution": "Some of these results are doubtful; see the notes after them.", "structure": {"cell": {"a": 10.253, "b": 10.378, "c": 10.591, "beta": 107.64}, "sites": [["Cs", "2a", 0.0099, 0, 0.2952], ["Cs", "2a", 0.0315, 0.35, 0.1659], ["Cs", "2a", 0.2728, 0.0624, 0.0662], ["Cs", "2a", 0.2811, 0.4776, 0.5184], ["Cs", "2a", 0.332, 0.5965, 0.9572], ["Cs", "2a", 0.4768, 0.8974, 0.7207], ["Y", "2a", 0.1587, 0.1453, 0.6628], ["Y", "2a", 0.3428, 0.79, 0.3361], ["P", "2a", 0.0978, 0.6704, 0.1491], ["P", "2a", 0.1334, 0.7984, 0.5762], ["P", "2a", 0.3627, 0.1351, 0.4261], ["P", "2a", 0.3991, 0.2735, 0.8464], ["O", "2a", 0.0119, 0.2486, 0.4992], ["O", "2a", 0.0228, 0.1529, 0.7928], ["O", "2a", 0.0565, 0.616, 0.0089], ["O", "2a", 0.1149, 0.9369, 0.6248], ["O", "2a", 0.1422, 0.8146, 0.1547], ["O", "2a", 0.201, 0.7119, 0.6939], ["O", "2a", 0.2185, 0.8039, 0.4783], ["O", "2a", 0.2282, 0.6024, 0.2411], ["O", "2a", 0.2672, 0.3391, 0.7559], ["O", "2a", 0.2795, 0.1238, 0.5238], ["O", "2a", 0.2908, 0.2207, 0.3088], ["O", "2a", 0.3634, 0.1266, 0.8314], ["O", "2a", 0.3854, 0.9982, 0.3764], ["O", "2a", 0.434, 0.3152, 0.9904], ["O", "2a", 0.4785, 0.8002, 0.2072], ["O", "2a", 0.4942, 0.6908, 0.4988]], "relaxed_in": "r²SCAN", "starting_structure": "a measured one from the Crystallography Open Database"}, "values": {"host_band_gap_eV": 8.81, "stable_charges": [1, 0, -1], "transition_levels": [{"charges": "+1/0", "above_valence_band_eV": 6.96, "below_conduction_band_eV": 1.85}, {"charges": "0/-1", "above_valence_band_eV": 8.14, "below_conduction_band_eV": 0.67}]}, "ground_state": {"method": "r²SCAN", "program": "our DFT code", "energy_above_hull_meV_per_atom": 0, "magnetic_order": "none"}, "notes_on_the_results": {"notes": ["Charges from +1 to −1 were calculated, in a supercell of 56 atoms whose images lie 10.3 Å apart. There, at one mean-value k-point, away from Γ, VASP relaxed 13 defect structures with PBEsol, and then, with r²SCAN, the best at each charge that the defect held. A relaxation stops, often at its first step in the second functional, once it is predicted to gain under 4 meV more in the first or 8 meV in the second, and that gain is counted. One that runs out of steps may have up to 50 meV left. The size correction (after Kumagai and Oba) uses a static permittivity of 7.4 to 8.8 by axis. Of two sites it is on the one that is lowest at a charge of +1, by 0.11 eV in PBEsol. Its other charges were started only there, and on another site its levels may differ.", "As the Fermi level rises through the gap, the defect's charge goes from +1 to 0, then −1. (+1/0) lies 6.96 eV above the valence-band top and 1.85 eV below the conduction-band bottom. (0/−1) lies 8.14 eV above the valence-band top and 0.67 eV below the conduction-band bottom.", "Counting from the valence-band top, the study from r²SCAN's energies, in HSE06's gap of 6.3 eV, has (+1/0) at 5.21 eV; (0/−1) at 6.18 eV. That puts (+1/0) 1.05 eV and (0/−1) 0.08 eV below HSE06's conduction-band bottom.", "At a charge of +1, it has 6 O at 2.04 to 2.21 Å, where Y had 6 O at 2.20 to 2.37 Å. At a charge of 0, with one unpaired electron and 92% of the atoms' spin on one Zr, it has 6 O at 2.11 to 2.28 Å, where Y had 6 O at 2.20 to 2.37 Å. At a charge of −1, with two unpaired electrons and 92% of the atoms' spin on one Zr, it has 6 O at 2.20 to 2.39 Å, where Y had 6 O at 2.20 to 2.37 Å.", "In the study in r²SCAN, the last electron at a charge of −1 is bound hardly more deeply, if at all, than one that traps itself in the perfect crystal, which gains 0.27 eV with its self-interaction avoided. So it may belong or pass to the host, and that charge may not be stable. In our tests on nine oxides of Zn, Cd or main-group metals, DD-RSH-CAM's gap was always wider than the measured one, by 0.7 eV on average. So this gap may be too wide, and levels may lie nearer one edge or both than is given."]}, "run_times": {"this_property": ["Our DFT code, r²SCAN DFPT permittivity and Born charges with their ground state (56 atoms, 12 k-points, further k-points of its own for the field's response): 2.5 min on 16 vCPUs (Intel Xeon).", "Our DFT code, RPA@r²SCAN dielectric matrix at one q-point with its ground state (56 atoms, 1 k-point, 4,480 empty bands, 100 eV screening cutoff): 7.6 min on 16 vCPUs (Intel Xeon).", "Our DFT code, DD-RSH-CAM single point (56 atoms, 6 k-points): 8.2 min on 32 vCPUs (Intel Xeon).", "Our DFT code, DD-RSH-CAM's screened stand-in single point with band energies (56 atoms, 6 k-points, bands at 1 k-point): 7.0 min on 32 vCPUs (Intel Xeon).", "Our DFT code, r²SCAN single point (56 atoms, 12 k-points): 16 s on 16 vCPUs (AMD EPYC).", "Our DFT code, HSE06 single point with band energies (56 atoms, 6 k-points, bands at 1 k-point): 6.7 min on 32 vCPUs (Intel Xeon).", "Our DFT code, r²SCAN single point with band energies (56 atoms, 3×3×3 k-mesh, bands at 4 k-points): 20 s on 16 vCPUs (AMD EPYC).", "Our DFT code, r²SCAN DFPT Γ-point phonons, permittivity and Born charges with their ground state (56 atoms, 12 k-points, further k-points of its own for the field's response): 5.5 min on 16 vCPUs (AMD EPYC).", "pydefect, finite-size charge corrections, 14 runs: 1 to 3 s each on 4 vCPUs, summing to 31 s.", "Its runs, timed or not, include those on the perfect crystal, and the semilocal search for the defect's structures."]}}